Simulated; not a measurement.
{"step": "SiHCl3* → SiCl3* + H*", "face": "NbSi₂(10-12)", "about": "Part of a network of reactions for the thermal atomic layer deposition of NbSi2 on itself. The slab was cut from the crystal at rev-vdW-DF2's lattice (a = 4.810, c = 6.607 Å), and is 7.6 Å thick, with its lowest 52% of atoms held and Si outermost. In rev-vdW-DF2 it had the lowest surface energy, by only 1 to 3%, of 24 endings of 6 low-index faces that aren't polar, each in its smallest cell, at chemical potentials midway between those of the film's equilibria with its two neighbouring solids. In rev-vdW-DF2's tests of this slab with Cl, CO and an adatom, a finer k-mesh than the energies' moved an energy of adsorption by up to 0.006 eV (0.5%), a wider cell (where the site was the same) by 0.01 eV (1.0%), and more held layers by 0.03 eV (2.5%), where the percentages are of those energies' mean size.", "method": "Plane-wave PAW DFT in our DFT code. rev-vdW-DF2 made the structures and vibrations, from starts that learned potentials proposed, and r²SCAN+rVV10, optB88-vdW and RPBE are single points on those structures. optB88-vdW is close kin to rev-vdW-DF2, so their agreement shows little, and RPBE has no dispersion, so it binds large fragments too weakly. A star marks what is adsorbed. Each fragment is alone in its cell on a clean face, where a film that grows is crowded and rough. Energies are electronic, with no zero-point energy unless they say so. The slab is Nb27Si60, with its lowest 45 atoms held, in a cell of 1.53 nm² by 25 Å, with a dipole correction. Its k-mesh is 2×2 shifted for structures and 3×3 shifted for energies, which are extrapolated from a Gaussian smearing of 0.2 eV. Each energy had a search for lower electronic states. rev-vdW-DF2's also tested for a magnet, and the other methods have spin only where it found one. Wavenumbers are with the slab held still, so by the reduced mass the stretch of a bond to one of its atoms is too low, by up to about half where that atom is much the lighter. Reactants and products are each at their lowest found, and apart, from runs that aren't among those timed here. For a metal complex that any cycle doses, a whole silane, H2, O2, O3 and N2O, that is only among the forms in which it lands from the gas. Free molecules and solids were relaxed in rev-vdW-DF2 too, in cells and meshes of their own, and each method has one cutoff for them and the slab. Atoms count as bonded within 1.22 times the sum of their covalent radii plus 0.1 Å, and hollows of different stacking aren't told apart.", "search": "The learned potential PET-MAD began 18 scans and 40 guesses with the bonds half made, and refined the lowest, which it also tried at 24 other places. Another learned potential climbed from 32 copies of the lowest tops. DFT tried 2 of the lowest paths, and a lower one may exist. Moves between sites and conformers are taken to be faster than the step. One calculator jumped between all these structures, which is the likely cause of any warning on its trajectory's energy.", "known_errors": ["Against 15 barriers of small molecules on Ru, Rh, Ir and NiAl, derived from measurements (three are those of functionals that match molecular beams, one of them RPBE), the mean absolute error was 0.41 eV (46% of the mean size) in rev-vdW-DF2, 0.50 (55%) in r²SCAN+rVV10, 0.35 (39%) in optB88-vdW and 0.16 (18%) in RPBE. On average rev-vdW-DF2 put the 7 from the gas 0.56 eV (77%) too low, the 5 splittings on the surface 0.29 eV (31%) too low and the 3 recombinations 0.28 eV (22%) too high. In rev-vdW-DF2, 29 differences between them of over 0.2 eV (0.87 on average) were 58% off, and 86% had the right sign. So rev-vdW-DF2 missed our pass mark (0.2 eV and 25%, with differences under 50% off and 85% right in sign). RPBE met it. Trends between faces are barely tested. No measured case had a halogen, a precursor or a large ligand, or was on Mo or a silicide.", "A random 162 steps were searched again on PET-MAD alone, about three times as hard and from another seed. In rev-vdW-DF2 its top was over 0.1 eV lower (about 14% of a typical barrier) in 24, and that much higher in 11. Only 10 of the lower ones were converged saddles that lead to the products, and those were at most 0.5 eV lower.", "As a test of the program alone, VASP made r²SCAN+rVV10 single points on the same structures for 1099 steps of smaller fragments without spin. Its barriers differed from our DFT code's by a mean 0.004 eV (0.6% of their mean size), and by at most 0.03."], "outcome": "The top is a saddle that was converged on DFT's forces, with a negative curvature along its mode. DFT relaxations from its two sides gave the structures before and after it. Those could stop at 0.05 eV/Å, so either may be a shelf and no true minimum. The saddle's mode hardly changes the reacting Si–H distance, so it's mainly another motion, such as a turn, a slide or an approach to the slab.", "top_above_the_reactants_eV": {"rev-vdW-DF2": 0.14, "r²SCAN+rVV10": 0.14, "optB88-vdW": 0.21, "RPBE": 0.43, "range": "0.29 eV, 126% of their mean size (0.07 eV without RPBE)"}, "top_above_the_free_molecule_eV": {"rev-vdW-DF2": -0.26, "r²SCAN+rVV10": -0.26, "optB88-vdW": -0.3, "RPBE": 0.64, "range": "0.94 eV, 258% of their mean size (0.04 eV without RPBE)", "signs": "differ, but only by RPBE's"}, "reaction_energy_eV": {"rev-vdW-DF2": -0.94, "r²SCAN+rVV10": -0.9, "optB88-vdW": -0.79, "RPBE": -0.47, "range": "0.47 eV, 61% of their mean size (0.15 eV without RPBE)", "signs": "agree"}, "rates": {"about": "By transition-state theory, at kT/h over the highest in free energy of the top and the two sides, with no tunnelling, diffusion or count of equivalent paths. Where two fragments meet, a constant is per site, and is to be multiplied by both coverages. The adsorbate's atoms vibrate harmonically on a rigid slab, with imaginary modes and those under 50 cm⁻¹ raised to that, which understates the entropy of what is loosely bound.", "°C": [200, 300, 400], "forward": {"rev-vdW-DF2_zero_point_change_to_the_top_eV": -0.04, "rev-vdW-DF2_prefactor_over_the_top_at_300_°C_per_s": "6.5e+11", "log10_rate_constant_per_s": {"rev-vdW-DF2": [10.8, 11.0, 11.1], "r²SCAN+rVV10": [10.7, 10.9, 11.1], "optB88-vdW": [10.0, 10.3, 10.6], "RPBE": [7.7, 8.4, 8.9], "range": [3.1, 2.6, 2.2], "range_without_RPBE": [0.8, 0.7, 0.5]}}, "backward": {"rev-vdW-DF2_zero_point_change_to_the_top_eV": 0.02, "rev-vdW-DF2_prefactor_over_the_top_at_300_°C_per_s": "4.1e+12", "log10_rate_constant_per_s": {"rev-vdW-DF2": [1.0, 3.0, 4.4], "r²SCAN+rVV10": [1.3, 3.3, 4.7], "optB88-vdW": [1.8, 3.7, 5.0], "RPBE": [2.8, 4.6, 5.8], "range": [1.8, 1.6, 1.4], "range_without_RPBE": [0.8, 0.7, 0.6]}}, "from_the_gas": {"about": "Of an ideal gas that is trapped at every collision, and then either leaves or takes this step, on 15 sites a nm².", "collisions_per_site_and_s_at_10_Pa": [6900.0, 6300.0, 5800.0], "log10_chance_per_collision": {"rev-vdW-DF2": [-1.5, -1.9, -2.1], "r²SCAN+rVV10": [-1.6, -1.9, -2.1], "optB88-vdW": [-1.2, -1.6, -1.8], "RPBE": [-11.2, -9.8, -8.8], "range": [10.0, 8.2, 7.0], "range_without_RPBE": [0.4, 0.3, 0.3]}}}, "in_rev-vdW-DF2": {"apart": {"SiHCl3*": "no bond to the slab", "SiCl3*": "Si to 1 Nb; Cl to 1 Nb", "H*": "H to 1 Nb and 1 Si"}, "along_the_path": {"before": {"eV_against_the_top_on_the_structures_mesh": -0.08, "parting_Si2–H3_Å": 1.5, "bonded": "H to 1 Nb"}, "top": {"eV_against_the_top_on_the_structures_mesh": 0.0, "parting_Si2–H3_Å": 1.55, "bonded": "Si to 1 Nb; H to 1 Nb"}, "after": {"eV_against_the_top_on_the_structures_mesh": -0.56, "parting_Si2–H3_Å": 2.55, "bonded": "Si to 1 Nb; H to 2 Nb; Cl to 1 Si"}}, "at_the_top": {"bonds_to_the_slab_Å": {"Si2–Nb(s)": [3.22], "H3–Nb(s)": [1.98]}, "own_bonds_Å": {"Cl1–Si2": 2.06, "Si2–H3": 1.55, "Si2–Cl4": 2.05, "Si2–Cl5": 2.05}, "bader_charge_e": -0.19, "bader_charges_e": {"Cl1": -0.72, "Si2": 2.67, "H3": -0.67, "Cl4": -0.73, "Cl5": -0.74}, "work_function_eV": {"clean": 4.98, "with_it": 4.99}, "d_band_centre_of_the_bonded_atoms_when_clean_eV": 0.61, "largest_move_of_a_slab_atom_Å": 0.14, "wavenumbers_cm-1": "85i 18 31 39 87 106 161 179 196 392 416 541 561 946 1823", "structure_Å": "Cl1 0.00 0.00 3.27; Si2 0.33 1.67 2.10; H3 0.09 0.91 0.77; Cl4 2.09 2.47 2.79; Cl5 -1.18 3.00 2.46; Nb(s) 0.59 1.35 -1.09"}}, "notes": ["SiHCl3* is taken as it lands from the gas, with no full bond from its Si to the slab. A form with one may be much lower, and may be the one in which it lands on another face.", "In RPBE the reactant lies above the free molecule at this structure, so that method's rates here mean little."], "run_times": ["a search for a fragment's poses with the learned potential PET-MAD (92 atoms): 611 s on 16 vCPUs (AMD EPYC).", "a search for a step's saddles with the learned potential PET-MAD (92 atoms): 1,451 s on 16 vCPUs (AMD EPYC).", "rev-vdW-DF2 search for a saddle and its ends in our DFT code, with the learned potential PET-MAD choosing the steps (92 atoms): 719 s on 16 vCPUs (AMD EPYC).", "rev-vdW-DF2 relaxation of a slab in our DFT code (87 atoms): 33 s on 16 vCPUs (AMD EPYC).", "rev-vdW-DF2 single point on a slab in our DFT code, with a search for lower electronic states, 3 runs (87 to 92 atoms): 16 to 316 s each on 16 vCPUs (AMD EPYC).", "r²SCAN+rVV10 single point on a slab in our DFT code, with a search for lower electronic states, 2 runs (87 to 92 atoms): 89 to 194 s each on 16 vCPUs (AMD EPYC).", "optB88-vdW single point on a slab in our DFT code, with a search for lower electronic states, 2 runs (87 to 92 atoms): 48 to 75 s each on 16 vCPUs (AMD EPYC).", "RPBE single point on a slab in our DFT code, with a search for lower electronic states, 2 runs (87 to 92 atoms): 24 to 46 s each on 16 vCPUs (AMD EPYC).", "searches for saddles and their ends with a learned potential, and not DFT (92 atoms): 20 s on one shared H100.", "rev-vdW-DF2 force constants of an adsorbate by finite differences in our DFT code (92 atoms): 623 s on 16 vCPUs (AMD EPYC)."]}